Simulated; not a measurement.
{"formula": "Ta5Ru4Rh", "space_group": "P4/mmm", "property": "plasma frequency and Fermi velocity", "method": {"name": "r²SCAN", "program": "The DFT code and BoltzTraP2 26.3.1", "known_error": "In our tests on 28 metals, its plasma frequencies missed the measured ones by 13% in the median and were mostly too high, most of all in the magnets Fe and FeSn, at 1.7 and 2.6 times the measured."}, "notes": ["BoltzTraP2 interpolated the bands from 867 irreducible k-points. The sums over the Fermi surface are at 300 K, without spin–orbit coupling. The plasma frequency is Drude's, unscreened. All electrons are taken to have one mean free path λ, which isn't calculated. Correlations that make electrons heavier are left out."], "values": {"plasma_frequency_eV": 5.0, "rms_fermi_velocity_1e5_m_per_s": 4.43, "resistivity_times_mean_free_path_1e-16_ohm_m2": 9.59, "lowest_plasma_frequency_eV": 4.13, "highest_plasma_frequency_eV": 5.38, "resistivity_times_mean_free_path_along_best_axis_1e-16_ohm_m2": 8.69, "resistivity_times_mean_free_path_along_worst_axis_1e-16_ohm_m2": 12.1}, "structure": {"cell": {"a": 3.014, "c": 17.386}, "sites": [["Ta", "1a", 0, 0, 0], ["Ta", "2g", 0, 0, 0.198], ["Ta", "2g", 0, 0, 0.3949], ["Ru", "2h", 0.5, 0.5, 0.1064], ["Ru", "2h", 0.5, 0.5, 0.2911], ["Rh", "1d", 0.5, 0.5, 0.5]], "relaxed_in": "r²SCAN", "starting_structure": "a calculated one from the Alexandria database"}, "ground_state": {"method": "r²SCAN", "program": "dft", "energy_above_hull_meV_per_atom": 75, "magnetic_order": "none"}, "notes_on_the_results": {"notes": ["The plasma frequency is 5.38 eV in the ab plane and 4.13 along c, with a root mean square of 5.00. On their own k-mesh, these sums have 0.77 states per eV and atom at the Fermi level.", "The resistivity times λ is 8.69 × 10⁻¹⁶ Ω m² in the ab plane and 12.1 along c, with a harmonic mean of 9.59."]}, "run_times": {"this_property": ["r²SCAN single point with band energies (10 atoms, 324 k-points, bands at 63 k-points): 18 s on 4 vCPUs (AMD EPYC).", "r²SCAN single point with band energies, 6 runs (10 atoms, 324 k-points): from 8 s (bands at 155 k-points) to 21 s (bands at 867 k-points) on 16 vCPUs (AMD EPYC), summing to 97 s.", "BoltzTraP2, band interpolation and Boltzmann transport, 4 runs (10 atoms): from 4 s (13 bands, 63 irreducible k-points) to 11 s (15 bands, 867 irreducible k-points) on 4 vCPUs (AMD EPYC), summing to 29 s.", "Together these used 29 vCPU-minutes."]}}